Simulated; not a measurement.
{"formula": "C17H15NO4S", "space_group": "P-1", "property": "refractive index and optical absorption", "method": {"name": "r²SCAN+rVV10 by independent particles, moved to HSE06's gap, without excitons, local fields, phonons or spin–orbit coupling", "program": "dft", "known_error": "In our tests on three crystals of molecules or rare-gas atoms the refractive index was 6 to 9% too high, partly because their relaxed cells are denser than the measured ones."}, "notes": ["Local fields, which are strong in a molecule or a molecular ion, would lower the index most along its bonds, and can halve the birefringence, though they hardly changed a carbonate's.", "The onsets rest on HSE06's gap, which is too narrow in such crystals, and leave out excitons, which lower a real edge and so take back much of that error, or reverse it. In our two tests, that gap lay 0.3 and 0.4 eV above the measured edge of absorption.", "Coordinates of k are in the reciprocal axes of the conventional cell.", "The remaining notes are on the crystal's structure and ground state.", "In a crystal of molecules, the gap in r²SCAN+rVV10 was typically 35 to 45% narrower than by G₀W₀ in our tests."], "structure": {"cell": {"a": 5.734, "b": 8.008, "c": 15.81, "alpha": 101.75, "beta": 89.88, "gamma": 99.86}, "sites": [["C", "2i", 0.0313, 0.1521, 0.4354], ["C", "2i", 0.0371, 0.2811, 0.518], ["C", "2i", 0.0395, 0.3948, 0.8993], ["C", "2i", 0.0632, 0.5339, 0.6698], ["C", "2i", 0.0987, 0.1171, 0.9248], ["C", "2i", 0.1129, 0.9577, 0.1201], ["C", "2i", 0.1513, 0.5727, 0.3587], ["C", "2i", 0.1648, 0.6988, 0.4341], ["C", "2i", 0.1736, 0.2944, 0.9346], ["C", "2i", 0.1703, 0.6825, 0.146], ["C", "2i", 0.185, 0.0567, 0.6918], ["C", "2i", 0.2066, 0.942, 0.6041], ["C", "2i", 0.2521, 0.3886, 0.5475], ["C", "2i", 0.2521, 0.8615, 0.157], ["C", "2i", 0.2657, 0.5144, 0.6227], ["C", "2i", 0.4225, 0.1469, 0.7357], ["C", "2i", 0.4636, 0.9494, 0.209], ["H", "2i", 0.0727, 0.6336, 0.7282], ["H", "2i", 0.0994, 0.5331, 0.9075], ["H", "2i", 0.0809, 0.1552, 0.6843], ["H", "2i", 0.0854, 0.9784, 0.7331], ["H", "2i", 0.2024, 0.0364, 0.9503], ["H", "2i", 0.2728, 0.6031, 0.1728], ["H", "2i", 0.308, 0.5553, 0.322], ["H", "2i", 0.2919, 0.0191, 0.5588], ["H", "2i", 0.3326, 0.7818, 0.4558], ["H", "2i", 0.3216, 0.8478, 0.6079], ["H", "2i", 0.3388, 0.3537, 0.97], ["H", "2i", 0.4061, 0.3726, 0.509], ["H", "2i", 0.4044, 0.2724, 0.7756], ["H", "2i", 0.432, 0.5996, 0.6442], ["H", "2i", 0.4468, 0.823, 0.3122], ["O", "2i", 0.174, 0.1361, 0.1334], ["O", "2i", 0.2154, 0.1243, 0.4004], ["O", "2i", 0.4579, 0.3915, 0.192], ["O", "2i", 0.4374, 0.8129, 0.9344], ["N", "2i", 0.4438, 0.8893, 0.7887], ["S", "2i", 0.4542, 0.2169, 0.1477]], "relaxed_in": "r²SCAN+rVV10", "starting_structure": "a measured one from the Crystallography Open Database"}, "values": {"refractive_index_at_long_wavelengths": 1.79, "electronic_permittivity": 3.2, "refractive_index_at_589_nm": 1.84, "refractive_index_at_589_nm_by_polarisation": {"at 20° from c": 1.72, "at 35° from a": 1.81, "at 55° from b": 1.98}, "birefringence_at_long_wavelengths": 0.224, "birefringence_at_589_nm": 0.258, "abbe_number": 21, "onset_of_direct_absorption_at_1_per_μm_eV": 3.88, "onset_above_band_gap_eV": 0.11, "onset_of_direct_absorption_at_10_per_μm_eV": 4.25, "direct_absorption_at_589_nm_per_μm": 0, "efficiency_of_an_ideal_solar_cell_0.5_μm_thick_by_direct_absorption_percent": 0.1}, "ground_state": {"method": "r²SCAN+rVV10", "program": "dft", "energy_above_hull_meV_per_atom": 228, "magnetic_order": "none"}, "notes_on_the_results": {"notes": ["Every transition is moved up by 0.92 eV, which makes the least direct gap 3.80 eV, as in HSE06. The band gap in HSE06 is 3.77 eV, and without phonons nothing is absorbed between the two.", "The transition across r²SCAN+rVV10's least direct gap, at the zone-boundary point k = (0, 0.5, 0), is forbidden or nearly so: its Kane energy 2|p|²/m is under 0.01 eV. The first transition at that point whose mean Kane energy is 1 eV or more lies 0.93 eV higher.", "Some polarisation reaches 1 per μm at 3.85 eV, and at 4.20 eV all of them do, a spread of 0.34 eV. The first polarisation lies at 43° from a and the last at 46° from b, 81° apart. In between, the strongest absorption falls back to 1.4 per μm, at 4.08 eV.", "Up to 11 eV, the mean ε₂, smoothed by 0.1 eV, has peaks of 4.5 at 4.9 eV, 2.0 at 5.8 eV, 4.1 at 6.4 eV and 1.1 at 7.9 eV.", "The remaining notes are on the crystal's structure and ground state.", "Its volume ends 8% smaller than in the measured structure from which it began. The calculation leaves out thermal and zero-point expansion."]}, "run_times": {"this_property": ["HSE06 single point with band energies (76 atoms, 18 k-points, bands at 6 k-points): 72 s on 32 vCPUs (Intel Xeon).", "r²SCAN+rVV10 single point with independent-particle optics (76 atoms, 24 k-points, 12-point k-mesh for the optics, 293 bands, k·p interpolation between the k-points): 36 s on 16 vCPUs (AMD EPYC).", "r²SCAN+rVV10 single point with independent-particle optics (76 atoms, 24 k-points, 1 k-point for the optics, 104 empty bands): 34 s on 16 vCPUs (AMD EPYC).", "Together these used 57 vCPU-minutes."]}}